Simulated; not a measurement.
{"formula": "Ni2ZrGa", "space_group": "Fm-3m", "property": "Bader charges", "method": {"name": "r²SCAN, with Bader's analysis of the density", "program": "our DFT code", "known_error": "In our tests on over 100 crystals, our DFT code's and VASP's mean charges of an element differed by 0.01 e in the median, and by about 0.3 e at most, in perchlorates, where our DFT code's match a calculation with all the electrons."}, "notes": ["A Bader charge is not an oxidation state: in a salt it's usually smaller, and in an alloy it also counts how the atoms share the space.", "Our own script averages the atoms' charges, and gives any maximum of the density on a bond between two like atoms of a non-metal or metalloid to those atoms.", "Electrons between the atoms, as in an electride, count as an atom's unless the density has a maximum there.", "The remaining notes are on the crystal's structure and ground state.", "A real form can lie above another if it is made at high pressure or temperature. DFT can also misrank two forms, as r²SCAN puts rutile above anatase, and hcp Co above bcc."], "caution": "The crystal's structure or ground state is in some doubt; see the notes after the results.", "values": {"mean_charges_e": {"Ni": -0.72, "Zr": 1.54, "Ga": -0.11}, "mean_basin_volumes_Å3": {"Ni": 14.2, "Zr": 12.8, "Ga": 14.5}}, "structure": {"cell": {"a": 6.063}, "sites": [["Ni", "8c", 0.25, 0.25, 0.25], ["Zr", "4a", 0, 0, 0], ["Ga", "4b", 0.5, 0.5, 0.5]], "relaxed_in": "r²SCAN", "starting_structure": "a measured one from the Crystallography Open Database"}, "ground_state": {"method": "r²SCAN", "program": "our DFT code", "energy_above_hull_meV_per_atom": 66, "magnetic_order": "none"}, "notes_on_the_results": {"notes": ["The remaining notes are on the crystal's structure and ground state.", "The crystal lies 66 meV per atom above another structure of this formula, one from OQMD in space group P6_3/mmc."]}, "run_times": {"this_property": ["Our DFT code, r²SCAN single point with Bader charges (4 atoms, 16×16×16 k-mesh): 9 s on 4 vCPUs (AMD EPYC)."]}}